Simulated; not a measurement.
{"formula": "Zr5Al3C", "space_group": "P6_3/mcm", "property": "relaxed structure and formation energy", "method": {"name": "r²SCAN", "program": "dft", "known_error": "On alloys and other crystals with few anions or none in our tests, it missed measured formation enthalpies by 0.05 eV per atom and volumes by 1.5% on average."}, "notes": ["A learned potential took the relaxation's first steps, and DFT finished it. No distortion of lower symmetry was looked for, except any that an order of spins or orbitals brings, so the crystal may be unstable against one.", "The hull is built from a list of measured and predicted phases of these elements, in the same method. Most of those were relaxed by a learned potential and then loosely by DFT, which in a few left the potential's cell as it was.", "In our tests the cohesive energies of 22 transition metals missed by 0.4 eV per atom on average, and a compound carries its elements' errors in proportion.", "The states at the Fermi level are averaged over about 0.1 eV.", "A label such as Zr1 counts that element's sites, in the structure's order.", "The formation energy is relative to ω-Zr (lower in r²SCAN than its usual form), fcc Al and graphite.", "Our list of phases has no other structure of this formula, so none was compared."], "values": {"formation_energy_eV_per_atom": -0.568, "energy_above_hull_meV_per_atom": 61, "cohesive_energy_eV_per_atom": 5.77, "band_gap_eV": 0.0, "states_at_fermi_level_per_eV_per_atom": 0.69, "unenhanced_sommerfeld_coefficient_mJ_per_K2_per_mol_of_atoms": 1.63, "density_g_per_cm3": 5.41, "volume_Å3_per_atom": 18.74, "magnetic_order": "none", "dimensions_of_bonding": 3, "is_polar": false, "nearest_neighbours_Å": {"Zr–C": 2.33, "Zr–Zr": 2.82, "Zr–Al": 2.89}, "neighbours": {"Zr1": "8 Zr (2 at 2.82 and 6 at 3.61 Å) and 6 Al at 2.90 Å", "Zr2": "2 C at 2.33 Å (75° apart), 5 Al (2 at 2.89, 1 at 3.12 and 2 at 3.19 Å) and 10 Zr (2 at 3.21, 4 at 3.38 and 4 at 3.61 Å)", "Al": "9 Zr at 2.89 to 3.19 Å and 2 Al at 3.27 Å", "C": "6 Zr at 2.33 Å [CZr₆ octahedron]"}, "lowest_mixture_of_other_formulas": [{"formula": "Zr4Al3", "space_group": "P6/mmm", "share_of_atoms": 0.669, "formation_energy_eV_per_atom": -0.512, "structure_is_from": "the Materials Project"}, {"formula": "Zr6C5", "space_group": "C2/m", "share_of_atoms": 0.244, "formation_energy_eV_per_atom": -0.975, "structure_is_from": "Alexandria"}, {"formula": "Zr6Al7", "space_group": "R-3m", "share_of_atoms": 0.087, "formation_energy_eV_per_atom": -0.558, "structure_is_by_analogy": true}], "energy_above_that_mixture_meV_per_atom": 61}, "structure": {"cell": {"a": 8.306, "c": 5.646}, "sites": [["Zr", "4d", "1/3", "2/3", 0], ["Zr", "6g", 0.2232, 0, 0.25], ["Al", "6g", 0.5989, 0, 0.25], ["C", "2b", 0, 0, 0]], "relaxed_in": "r²SCAN", "before_relaxation": {"source": "a calculated one from the Materials Project", "space_group": "P6_3/mcm", "cell": {"a": 8.339, "c": 5.625}, "sites": [["Zr", "4d", "1/3", "2/3", 0], ["Zr", "6g", 0.2239, 0, 0.25], ["Al", "6g", 0.5998, 0, 0.25], ["C", "2b", 0, 0, 0]]}}, "notes_on_the_results": {"notes": ["The relaxed crystal is itself among the listed phases, one from the Materials Project, and the Materials Project or the COD lists a sample in its space group.", "No lower state came from starting with parallel or opposed spins."]}, "run_times": {"relaxation_and_ground_state": ["r²SCAN single point, 5 runs (18 atoms): from 8 s (175 k-points, light settings) to 22 s (36 k-points, spin-polarised) on 4 vCPUs, summing to 65 s.", "r²SCAN single point, 8 runs (spin-polarised, light settings): from 6 s (18 atoms, 175 k-points) to 98 s (36 atoms, 126 k-points) on 16 vCPUs, summing to 4.4 min.", "r²SCAN relaxation, 2 runs (18 atoms, 175 k-points, spin-polarised, 6 steps): 52 s to 1.9 min each on 16 vCPUs.", "r²SCAN single point with band energies (18 atoms, 175 k-points, bands at 78 k-points): 9 s on 16 vCPUs (AMD EPYC).", "Together these used 2.0 vCPU-hours."]}}